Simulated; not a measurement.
{"formula": "BaB2Te2S6", "space_group": "P-1", "property": "phonon spectrum", "method": {"name": "harmonic phonons by finite displacements in r²SCAN+rVV10", "program": "Our DFT code for the forces and phonopy 4.13 for the interpolation, with our own scripts for the force constants and sums", "known_error": "In our tests of r²SCAN, 11 of 136 crystals with a measured structure had an imaginary mode, and in 7 crystals whose lowest mode was at 20i to 73i cm⁻¹, VASP's lay within 9 cm⁻¹ of it."}, "notes": ["The force constants are from frozen waves at 8 distinct wavevectors, on a superlattice that is at least 9 Å across.", "The LO–TO splitting is from Born charges and ε∞ found by perturbation theory in our DFT code with r²SCAN.", "The optical frequencies at Γ are without the shift of the longitudinal modes.", "The zone's boundary is listed only where a wave doubles the cell.", "The dispersion's lines are in the reciprocal axes of the conventional cell, and run from Γ up to the wave that doubles the primitive cell. A point with * is interpolated, which is least sure for the lowest branches, and can make a real mode imaginary. At ζ = 0 the longitudinal modes have their shift for that direction. On a superlattice under 10 Å across, a low mode with * can be off by half or more, as one was in our test of HfVGe.", "A negative frequency is an imaginary one.", "Wavevectors q are in the reciprocal axes of the conventional cell.", "The values leave out spin–orbit coupling.", "The remaining notes are on the crystal's structure and ground state.", "Without spin–orbit coupling, a narrow gap in r²SCAN+rVV10 of a compound of Sb, Te, Hg or Tl can be too wide as well as too narrow."], "caution": "Some of these results are doubtful; see the notes after them.", "structure": {"cell": {"a": 4.653, "b": 5.493, "c": 12.737, "alpha": 91.26, "beta": 100.47, "gamma": 66.55}, "sites": [["Ba", "1a", 0, 0, 0], ["B", "2i", 0.5313, 0.1859, 0.2121], ["Te", "2i", 0.1554, 0.1237, 0.5795], ["S", "2i", 0.2462, 0.1724, 0.7802], ["S", "2i", 0.3642, 0.3649, 0.0873], ["S", "2i", 0.5118, 0.325, 0.3448]], "relaxed_in": "r²SCAN+rVV10", "starting_structure": "a calculated one from the Alexandria database"}, "values": {"has_imaginary_modes": true, "most_imaginary_frequency_cm-1": -17, "most_imaginary_at": "Γ", "highest_frequency_cm-1": 975, "optical_frequencies_at_gamma_cm-1": [-17, 30, 42, 42, 69, 73, 86, 95, 97, 108, 117, 142, 144, 156, 201, 212, 226, 231, 293, 296, 368, 370, 416, 421, 447, 450, 810, 818, 939, 973], "highest_longitudinal_frequency_at_gamma_cm-1": 975, "frequencies_at_zone_boundary_cm-1": {"q = (0, 1/2, 0)": [-17, 22, 38, 41, 47, 56, 66, 70, 83, 91, 95, 101, 123, 125, 134, 144, 157, 202, 207, 212, 215, 299, 300, 369, 369, 413, 420, 449, 450, 811, 819, 954, 964], "q = (1/2, 1/2, 0)": [-13, 33, 42, 44, 49, 54, 62, 63, 86, 92, 98, 104, 109, 119, 146, 148, 162, 201, 208, 220, 224, 293, 294, 367, 369, 420, 420, 448, 449, 807, 815, 944, 952], "q = (0, 0, 1/2)": [2, 14, 16, 25, 42, 48, 52, 62, 78, 87, 88, 98, 108, 122, 141, 147, 155, 204, 222, 226, 235, 294, 300, 368, 371, 415, 421, 448, 450, 810, 818, 971, 972], "q = (1/2, 1/2, 1/2)": [14, 34, 36, 37, 50, 51, 63, 76, 88, 94, 99, 100, 106, 120, 142, 152, 162, 202, 206, 221, 222, 291, 295, 368, 369, 420, 421, 448, 449, 808, 814, 947, 948], "q = (0, 1/2, 1/2)": [23, 27, 32, 42, 46, 55, 58, 73, 83, 90, 93, 102, 122, 127, 137, 143, 157, 202, 204, 214, 215, 298, 302, 367, 371, 414, 419, 448, 452, 811, 819, 952, 966], "q = (1/2, 0, 0)": [24, 30, 35, 44, 50, 53, 53, 67, 86, 94, 96, 101, 119, 127, 142, 152, 159, 201, 207, 214, 218, 296, 297, 368, 369, 420, 421, 449, 450, 807, 813, 949, 951], "q = (1/2, 0, 1/2)": [29, 30, 35, 45, 51, 53, 55, 71, 84, 92, 96, 101, 119, 128, 146, 155, 155, 203, 203, 215, 215, 294, 299, 369, 369, 421, 421, 449, 450, 808, 811, 949, 950]}, "dispersion_cm-1": {"(ζ, 0, 0)": {"ζ = 0": [-6, 0, 0, 0, 38, 43, 46, 69, 74, 86, 97, 99, 108, 120, 142, 151, 156, 208, 212, 226, 232, 293, 296, 368, 370, 416, 421, 448, 450, 811, 818, 949, 973], "ζ = 1/4*": [22, 30, 32, 38, 44, 48, 57, 62, 74, 87, 94, 99, 114, 119, 144, 151, 159, 198, 215, 219, 226, 293, 298, 368, 370, 418, 421, 448, 450, 809, 816, 950, 960], "ζ = 1/2": [24, 30, 35, 44, 50, 53, 53, 67, 86, 94, 96, 101, 119, 127, 142, 152, 159, 201, 207, 214, 218, 296, 297, 368, 369, 420, 421, 449, 450, 807, 813, 949, 951]}, "(0, ζ, 0)": {"ζ = 0": [-17, 0, 0, 0, 32, 42, 43, 69, 73, 86, 96, 97, 108, 126, 142, 145, 156, 202, 212, 226, 232, 296, 296, 368, 370, 416, 421, 448, 450, 813, 818, 945, 973], "ζ = 1/4*": [5, 17, 28, 33, 38, 47, 56, 70, 74, 89, 95, 99, 115, 125, 138, 145, 157, 200, 212, 219, 224, 297, 299, 368, 370, 415, 420, 449, 450, 812, 819, 949, 968], "ζ = 1/2": [-17, 22, 38, 41, 47, 56, 66, 70, 83, 91, 95, 101, 123, 125, 134, 144, 157, 202, 207, 212, 215, 299, 300, 369, 369, 413, 420, 449, 450, 811, 819, 954, 964]}, "(0, 0, ζ)": {"ζ = 0": [-5, 0, 0, 0, 39, 43, 55, 69, 77, 86, 96, 97, 108, 121, 142, 144, 156, 212, 217, 226, 232, 296, 298, 369, 370, 416, 421, 447, 450, 810, 818, 971, 973], "ζ = 1/4*": [-2, 9, 10, 25, 33, 46, 54, 68, 77, 86, 92, 97, 108, 122, 142, 146, 156, 207, 221, 226, 234, 294, 299, 368, 371, 415, 421, 448, 450, 810, 818, 971, 973], "ζ = 1/2": [2, 14, 16, 25, 42, 48, 52, 62, 78, 87, 88, 98, 108, 122, 141, 147, 155, 204, 222, 226, 235, 294, 300, 368, 371, 415, 421, 448, 450, 810, 818, 971, 972]}}, "density_of_states": {"bin_width_cm-1": 50, "percent_of_modes": [16, 19, 13, 5, 11, 5, 1, 6, 10, 2, 0, 0, 0, 0, 0, 0, 6, 0, 2, 4], "percent_imaginary": 0.2}, "mean_frequency_cm-1": null, "zero_point_energy_meV_per_atom": null, "vibrational_entropy_J_per_K_mol_atoms": null, "isochoric_heat_capacity_J_per_K_mol_atoms": null}, "ground_state": {"method": "r²SCAN+rVV10", "program": "our DFT code", "energy_above_hull_meV_per_atom": 119, "magnetic_order": "none"}, "notes_on_the_results": {"notes": ["There are imaginary modes at 3 of the 8 wavevectors that were calculated. The lowest calculated mode is 17i cm⁻¹ at Γ. It has 36% of its kinetic energy on S, 35% on Te and 28% on Ba, and moves the atoms mostly along a. S moves furthest. So the crystal would probably distort at 0 K, unless zero-point motion prevents it. Heat can make such a structure stable, which harmonic phonons can't show.", "The sums over the modes don't count as values, since they need every mode to be real. With every imaginary mode, which is 0.2% of all, taken as a real one of the same size, the sums over the zone give a mean frequency of 268 cm⁻¹, a zero-point energy of 49.8 meV per atom, and at 298 K an entropy of 33.8 and a heat capacity of 20.8 J/(K·mol of atoms). The lowest gap in the spectrum runs from 163 to 197 cm⁻¹.", "The remaining notes are on the crystal's structure and ground state.", "The crystal's relaxation moved far from the starting structure."]}, "run_times": {"this_property": ["Our DFT code, r²SCAN+rVV10 single point, 163 runs: from 11 s (11 atoms, 240 k-points) to 61 s (22 atoms, 120 k-points) on 16 vCPUs, summing to 74 min.", "Our DFT code, r²SCAN DFPT permittivity and Born charges with their ground state (11 atoms, 84 k-points, further k-points of its own for the field's response): 52 s on 16 vCPUs (AMD EPYC).", "phonopy, phonon spectrum and thermal properties from given force constants (11 atoms): 4 s on 4 vCPUs (AMD EPYC).", "phonopy, phonon density of states from given force constants (11 atoms): 3 s on 4 vCPUs (AMD EPYC).", "phonopy, phonon dispersion from given force constants (11 atoms): 2 s on 4 vCPUs (AMD EPYC).", "Together these used 20 vCPU-hours."]}}